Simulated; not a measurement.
{"formula": "C20H24N2O6S2", "space_group": "P-1", "property": "band gap under pressure", "method": {"name": "r²SCAN+rVV10, from cells of slightly less and more volume with the shape and atoms relaxed, at 0 K", "program": "dft", "known_error": "In our tests of r²SCAN on nine mostly stiff crystals without moments, the gap's dE/d ln V was on average 1.0 eV from the measured one and its dE/dP 7 meV per GPa, though a soft crystal's error per GPa can be many times that."}, "notes": ["Its molecules, chains or layers are only weakly bound to one another, so the modulus, and any slope per GPa, is rough.", "The remaining notes are on the crystal's structure and ground state.", "In a crystal of molecules, the gap in r²SCAN+rVV10 was typically 35 to 45% narrower than by G₀W₀ in our tests."], "structure": {"cell": {"a": 5.834, "b": 8.524, "c": 9.868, "alpha": 90.05, "beta": 92.14, "gamma": 96.8}, "sites": [["C", "2i", 0.1183, 0.3002, 0.0322], ["C", "2i", 0.1053, 0.8804, 0.179], ["C", "2i", 0.1132, 0.4809, 0.5333], ["C", "2i", 0.1076, 0.7726, 0.9552], ["C", "2i", 0.1216, 0.1869, 0.8067], ["C", "2i", 0.2305, 0.278, 0.912], ["C", "2i", 0.2213, 0.8612, 0.0607], ["C", "2i", 0.236, 0.4024, 0.1434], ["C", "2i", 0.2817, 0.6284, 0.568], ["C", "2i", 0.3344, 0.7261, 0.4434], ["H", "2i", 0.0808, 0.4167, 0.628], ["H", "2i", 0.1446, 0.8952, 0.5204], ["H", "2i", 0.1754, 0.3634, 0.2422], ["H", "2i", 0.196, 0.4026, 0.4678], ["H", "2i", 0.1965, 0.7602, 0.8619], ["H", "2i", 0.2141, 0.1695, 0.7158], ["H", "2i", 0.2012, 0.525, 0.1307], ["H", "2i", 0.2111, 0.6994, 0.6446], ["H", "2i", 0.4062, 0.3319, 0.8999], ["H", "2i", 0.3981, 0.9139, 0.0528], ["H", "2i", 0.4231, 0.402, 0.144], ["H", "2i", 0.4435, 0.5919, 0.609], ["O", "2i", 0.1, 0.1065, 0.3594], ["O", "2i", 0.4379, 0.6828, 0.3478], ["O", "2i", 0.4769, 0.0475, 0.2763], ["N", "2i", 0.2468, 0.8698, 0.4434], ["S", "2i", 0.2457, 0.9926, 0.3127]], "relaxed_in": "r²SCAN+rVV10", "starting_structure": "a measured one from the Crystallography Open Database"}, "values": {"gap_slope_with_pressure_meV_per_GPa": -159, "gap_slope_with_log_volume_eV": 2.11, "least_direct_gap_slope_with_log_volume_eV": 2.11, "hydrostatic_bulk_modulus_GPa": 13.3}, "ground_state": {"method": "r²SCAN+rVV10", "program": "dft", "energy_above_hull_meV_per_atom": 187, "band_gap_eV": 4.05, "magnetic_order": "none"}, "notes_on_the_results": {"notes": ["With 2% less and more volume (steps of 0.02 in ln V), and the shape and atoms relaxed, the pressure changes by +0.29 and −0.24 GPa, which is a bulk modulus of 13.3 GPa. Each 1% of volume changes a by 0.30%, b by 0.27% and c by 0.46%, and the angles too.", "The r²SCAN+rVV10 gap changes by −43 meV when squeezed and by +41 meV when stretched, so dE/d ln V is 2.11 eV and dE/dP is −158.8 meV per GPa.", "The gap stays direct, so the least direct gap has nearly the same slope.", "The remaining notes are on the crystal's structure and ground state.", "Its volume ends 8% smaller than in the measured structure from which it began. The calculation leaves out thermal and zero-point expansion."]}, "run_times": {"this_property": ["r²SCAN+rVV10 relaxation in a fixed cell, 11 runs (54 atoms, 84 k-points): from 18 s (4 steps) to 2.4 min (11 steps) on 16 vCPUs, summing to 14 min.", "r²SCAN+rVV10 single point with band energies, 3 runs (54 atoms, 24 k-points): from 12 s (bands at 38 k-points) to 19 s (bands at 37 k-points) on 16 vCPUs, summing to 50 s.", "Together these used 3.9 vCPU-hours."]}}